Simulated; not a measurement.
{"formula": "Ni3Ge", "space_group": "I4/mmm", "property": "optical response and colour of a metal", "method": {"name": "r²SCAN", "program": "dft", "known_error": "In our tests on 21 metals, its reflectance near 633 nm missed the measured one by 4 percentage points in the median, but by 19 to 28 in copper, TiN and AuAl₂, and in an earlier test by 38 in VN."}, "notes": ["The spectrum is that of independent particles, without local fields or spin–orbit coupling. The free electrons' damping isn't calculated, but taken as 0.1 eV. The transitions between bands are smeared by 0.1 eV, and their lifetimes, which would smooth peaks and dips, are left out.", "A reflectance is a flat surface's at normal incidence, and the colour is that of its mirror reflection in daylight. They and ε are means over polarisations. The film is free-standing and has that mean ε, and the sunlight is AM1.5G. The sphere is far smaller than the wavelength, and a value for a range is a mean over photon energy.", "The lowest plasmon is taken as the first energy at which ε₁ rises through zero with an ε₂ under 2, or under 5 if that zero is sharp. The strongest peak of energy loss can lie far higher. Over 8 eV ε₁ often grazes zero, so the plasmon can be many eV wide, and another zero could have counted. Its energy hasn't been tested against measurement."], "values": {"unscreened_plasma_energy_of_free_electrons_eV": 5.28, "least_unscreened_plasma_energy_over_polarisations_eV": 4.49, "polarisation_of_plasmon_and_onset": "along c", "lowest_plasmon_eV": 18.8, "interband_onset_eV": null, "reflectance_percent": {"450 nm": 50, "550 nm": 59, "633 nm": 64, "650 nm": 64}, "permittivity_at_633_nm": {"ε1": -9.1, "ε2": 17}, "interband_ε2": {"0.5 eV": 47, "0.75 eV": 41, "1 eV": 39, "1.25 eV": 34, "1.5 eV": 29, "2 eV": 16, "3 eV": 8.2, "5 eV": 8.1}, "plasmonic_quality_−ε1/ε2_at_633_nm": 0.52, "colour_CIELAB": {"L*": 82, "a*": 0, "b*": 9, "C*": 9}, "sunlight_absorbed_by_an_opaque_piece_percent": 36, "daylight_through_a_10_nm_film_percent": 29, "width_of_hyperbolic_range_eV": 0.0, "absorption_of_a_small_sphere_in_water_um2_per_um3": {"400 to 700 nm": 23, "700 to 1350 nm": 4.4}, "mean_interband_ε2_from_800_to_2500_nm": 38}, "structure": {"cell": {"a": 3.609, "c": 6.781}, "sites": [["Ni", "2a", 0, 0, 0], ["Ni", "4d", 0, 0.5, 0.25], ["Ge", "2b", 0, 0, 0.5]], "relaxed_in": "r²SCAN", "starting_structure": "a calculated one from the Open Quantum Materials Database"}, "ground_state": {"method": "r²SCAN", "program": "dft", "energy_above_hull_meV_per_atom": 44, "magnetic_order": "none"}, "notes_on_the_results": {"notes": ["The free electrons' plasma energy is 5.28 eV (4.5 across c and 6.6 along c). The plasmon is given for light polarised along c, where the crystal conducts best. That polarisation's ε₁ first rises through zero at 3.20 eV, but with an ε₂ of 8.2 that is too damped to count as a plasmon. The lowest zero that is sharp, or has little loss, is the plasmon at 18.80 eV.", "Up to 8 eV, the mean ε₂ of the transitions between bands has local peaks of 53 at 0.4 eV and 9.6 at 5.8 eV. For light polarised along c, the ε₂ of the transitions between bands is already over 1 at 0.3 eV, the lowest energy that is looked at, so no onset is given. A clear window, in which it stays under 1 just above the plasmon, is looked for only where the plasmon lies under 5 eV.", "At 633 nm, depending on the polarisation, it reflects 65% across c and 61% along c, a contrast of 4 points.", "Between 0.5 and 5 eV, a small sphere of it in water absorbs with its most prominent peak at 3.36 eV, where its cross-section for each volume is 43 μm² per μm³ and ε is −0.64 + 6.4i for the polarisation that absorbs most. The sphere's plasmon needs ε₁ near −3.5 and a small ε₂.", "From 5.84 eV to 6.54 eV, ε₁ is negative for one polarisation and positive for another, and that is the widest of several such stretches. But to count as hyperbolic it has to be larger in size than ε₂ in both, and no such range is 0.05 eV wide. Within that stretch it comes nearest at 6.12 eV, where ε is 1.0 + 8.3i across c and −1.2 + 8.0i along c.", "The remaining notes are on the crystal's structure and ground state.", "The crystal lies 44 meV per atom above another structure of this formula, one from the Materials Project in space group Pm-3m."]}, "run_times": {"this_property": ["r²SCAN single point with independent-particle optics (4 atoms, 12×12×12 k-mesh, 31 empty bands, k·p interpolation between the k-points): 2.8 min on 4 vCPUs (AMD EPYC)."]}}